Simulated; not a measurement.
{"formula": "La2OSe2", "space_group": "Pnma", "property": "band gap under pressure", "method": {"name": "r²SCAN+rVV10, from cells of slightly less and more volume with the shape and atoms relaxed, at 0 K", "program": "dft", "known_error": "In our tests of r²SCAN on nine mostly stiff crystals without moments, the gap's dE/d ln V was on average 1.0 eV from the measured one and its dE/dP 7 meV per GPa, though a soft crystal's error per GPa can be many times that."}, "notes": ["The remaining notes are on the crystal's structure and ground state.", "The gap in r²SCAN+rVV10 is typically 20 to 30% too narrow, by our tests."], "caution": "The crystal's structure or ground state is in some doubt; see the notes after the results.", "values": {"gap_slope_with_pressure_meV_per_GPa": -39.9, "gap_slope_with_log_volume_eV": 2.31, "least_direct_gap_slope_with_log_volume_eV": 2.31, "hydrostatic_bulk_modulus_GPa": 57.8}, "structure": {"cell": {"a": 16.381, "b": 4.173, "c": 7.355}, "sites": [["La", "4c", 0.0367, 0.25, 0.2003], ["La", "4c", 0.1686, 0.25, 0.7588], ["O", "4c", 0.0329, 0.25, 0.8697], ["Se", "4c", 0.3265, 0.25, 0.5463], ["Se", "4c", 0.3953, 0.25, 0.008]], "relaxed_in": "r²SCAN+rVV10", "starting_structure": "a calculated one from the Alexandria database"}, "ground_state": {"method": "r²SCAN+rVV10", "program": "dft", "energy_above_hull_meV_per_atom": 5, "band_gap_eV": 2.11, "magnetic_order": "none"}, "notes_on_the_results": {"notes": ["With 2% less and more volume (steps of 0.02 in ln V), and the shape and atoms relaxed, the pressure changes by +1.19 and −1.13 GPa, which is a bulk modulus of 57.8 GPa. Each 1% of volume changes a by 0.60%, b by 0.17% and c by 0.23%.", "The r²SCAN+rVV10 gap changes by −44 meV when squeezed and by +48 meV when stretched, so dE/d ln V is 2.31 eV and dE/dP is −39.9 meV per GPa.", "The gap stays direct, so the least direct gap has nearly the same slope.", "The remaining notes are on the crystal's structure and ground state.", "Another structure of this formula, one from the Materials Project in space group P2_1/c, lies 5 meV per atom below the crystal."]}, "run_times": {"this_property": ["r²SCAN+rVV10 relaxation in a fixed cell, 8 runs (20 atoms, 80 k-points): from 23 s (3 steps) to 41 s (5 steps) on 16 vCPUs (AMD EPYC), summing to 3.9 min.", "r²SCAN+rVV10 single point with band energies, 3 runs (20 atoms, bands at 34 k-points): from 14 s to 17 s (both of those: 16 k-points) on 16 vCPUs (AMD EPYC), summing to 46 s.", "Together these used 75 vCPU-minutes."]}}